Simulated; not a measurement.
{"material": "amorphous Si₆₅Al₂₉Ta₆ oxide", "family": "silicate, aluminate and oxynitride glasses", "design": {"Al": 29, "Mg": 0, "Sr": 0, "La": 0, "Y": 0, "Sc": 0, "Ta": 6, "Ti": 0, "nitrogen": 0}, "nominal_atomic_percent": {"Si": 22.53, "Al": 10.05, "Ta": 2.08, "O": 65.34}, "method": "A learned potential (a NEP fitted to r²SCAN) cooled 16 melts of about 399 atoms from 3844 K at 7 K/ps in LAMMPS. Anions were kept from pairing in the melts, and any percentage of N in the name is of the anions. The densities and neighbours are the potential's, at 300 K, over the 16 that stayed amorphous. The mean coordination counts the anions around a cation, which lie within 2.4 Å of Al, 2.1 Å of Si and 2.6 Å of Ta. The neighbours are counted in the same way. The rest are means over small cells, which the potential quenched faster. r²SCAN in the DFT code relaxed the atoms without spin, in a cell whose volume the potential had set, and HSE06 was run on the result. A gap lies between a cell's highest filled and lowest empty levels at Γ, so tail and defect states count. The formation energy is from the elements' crystals and O₂ and N₂ molecules, with no correction. The quench is many orders of magnitude faster than any real melt's, and the glass has no hydrogen or pores, so a deposited film may be denser or lighter. This composition may crystallise or unmix when it is really melted.", "check_against_measurements": {"summary": "This method's density was compared with 56 measurements on bulk silicate, aluminate and oxynitride glasses, of which 23 were new after the potential's last refit. It was 4% low on average and 11% low at worst, in the only glass with Ta, and a change between two glasses was off by 3.7% (root mean square). Only one glass had Ti, and every one with nitrogen also had Mg, Sr, Sc, Y or La. The number density is the same quantity over the known mean mass, so it has the same errors. No deposited film was compared, and nor was any gap, formation energy or coordination number.", "properties": {"density": {"bar": "met", "least_change_taken_as_resolved": "8%"}, "number density": {"bar": "met", "least_change_taken_as_resolved": "8%"}}}, "density_g_per_cm3": {"mean": 2.643, "standard_error": 0.013}, "atoms_per_nm3": {"mean": 68.499, "standard_error": 0.329}, "mean_coordination": {"mean": 4.099, "standard_error": 0.006}, "formation_energy_ev_per_atom": {"mean": -2.949, "standard_error": 0.009}, "r2scan_gap_ev": {"mean": 4.334, "standard_error": 0.158}, "hse06_gap_ev": {"mean": 5.552, "standard_error": 0.158}, "each_glass_density_g_per_cm3": [2.61, 2.556, 2.734, 2.695, 2.622, 2.64, 2.569, 2.64, 2.725, 2.628, 2.616, 2.627, 2.586, 2.71, 2.657, 2.675], "neighbours": {"Al": {"O": {"number": 4.137, "distance_angstrom": 1.793}}, "Si": {"O": {"number": 4.001, "distance_angstrom": 1.627}}, "Ta": {"O": {"number": 4.97, "distance_angstrom": 1.958}}}, "small_cells": {"asked": 6, "relaxed": 6, "with_hse06": 6, "whose_relaxation_ended_early": 0, "with_crystalline_order": 0}, "run_times": ["a learned potential's quench at 7 K/ps in LAMMPS, 4 melts to a run, 4 runs (398 to 404 atoms): 4,171 to 4,236 s each on 4 vCPUs (AMD EPYC).", "a learned potential's quench of 6 small cells in LAMMPS (81 atoms): 181 s on 4 vCPUs (AMD EPYC).", "r²SCAN relaxation, 6 runs (81 to 83 atoms): 27 to 106 s each on 16 vCPUs (AMD EPYC, Intel Xeon).", "r²SCAN single point, 6 runs (81 to 83 atoms): 7 to 22 s each on 16 vCPUs (AMD EPYC).", "HSE06 single point, 6 runs (81 to 83 atoms): 15 to 29 s each on 16 vCPUs (AMD EPYC)."]}